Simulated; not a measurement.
{"formula": "Cu8O8(NO3)", "space_group": "Fmm2", "property": "relaxed structure and formation energy", "method": {"name": "r²SCAN", "program": "dft", "known_error": "On oxides and halides in our tests, it missed measured formation enthalpies by 0.07 eV per atom and volumes by 1% on average. Its competing phases and elements may have used any of our builds. Put on one zero, their energies agreed within 0.13 meV per atom in nine of ten, but about one magnetic run in fifty ended in another state."}, "notes": ["A learned potential took the relaxation's first steps, and DFT finished it. No distortion of lower symmetry was looked for, except any that an order of spins or orbitals brings, so the crystal may be unstable against one.", "The hull is built from a list of measured and predicted phases of these elements, in the same method. Most of those were relaxed by a learned potential and then loosely by DFT, which in a few left the potential's cell as it was.", "In our tests the cohesive energies of 22 transition metals missed by 0.4 eV per atom on average, and a compound carries its elements' errors in proportion.", "The states at the Fermi level are averaged over about 0.1 eV.", "A label such as Cu1 counts that element's sites, in the structure's order.", "The formation energy is relative to fcc Cu, N₂ molecules and O₂ molecules.", "Our list of phases has no other structure of this formula, so none was compared.", "The relaxed crystal is itself among the listed phases, one from the Materials Project.", "Without a U, r²SCAN can turn an insulating oxide or halide with moments into a metal.", "r²SCAN can give a metal moments that are too large, or that the real one lacks, and can choose the wrong order."], "caution": "Some of these results are doubtful; see the notes after them.", "structure": {"cell": {"a": 8.898, "b": 9.325, "c": 10.124}, "sites": [["Cu", "4a", 0, 0, 0], ["Cu", "4a", 0, 0, 0.2346], ["Cu", "8b", 0.25, 0.25, 0.1145], ["Cu", "8c", 0, 0.2482, 0.8621], ["Cu", "8d", 0.2492, 0, 0.3641], ["N", "4a", 0, 0, 0.6252], ["O", "4a", 0, 0, 0.7497], ["O", "8c", 0, 0.1168, 0.5655], ["O", "16e", 0.1483, 0.1431, 0.2566], ["O", "16e", 0.148, 0.14, 0.9735]], "relaxed_in": "r²SCAN", "before_relaxation": {"source": "a calculated one from the Materials Project", "space_group": "Fmm2", "cell": {"a": 9.061, "b": 9.444, "c": 10.187}, "sites": [["Cu", "4a", 0, 0, 0], ["Cu", "4a", 0, 0, 0.2359], ["Cu", "8b", 0.25, 0.25, 0.1135], ["Cu", "8c", 0, 0.2466, 0.8611], ["Cu", "8d", 0.25, 0, 0.3638], ["N", "4a", 0, 0, 0.6197], ["O", "4a", 0, 0, 0.7447], ["O", "8c", 0, 0.1169, 0.5593], ["O", "16e", 0.1473, 0.1435, 0.2576], ["O", "16e", 0.1476, 0.1413, 0.9709]]}}, "values": {"formation_energy_eV_per_atom": -0.613, "energy_above_hull_meV_per_atom": 50, "cohesive_energy_eV_per_atom": 3.97, "band_gap_eV": 0.0, "states_at_fermi_level_per_eV_per_atom": 0.13, "unenhanced_sommerfeld_coefficient_mJ_per_K2_per_mol_of_atoms": 0.3, "density_g_per_cm3": 5.52, "volume_Å3_per_atom": 10.5, "magnetic_order": "ferrimagnetic", "kind_of_order_is_decided_in_this_method": false, "net_moment_μB_per_formula_unit": 1.0, "dimensions_of_bonding": 3, "is_polar": true, "nearest_neighbours_Å": {"N–O": 1.25, "Cu–O": 1.87}, "neighbours": {"Cu1": "5 O (4 at 1.87 and 1 at 2.53 Å) and 1 Cu at 2.37 Å [CuO₄ square]", "Cu2": "4 O at 1.89 Å and 3 Cu (1 at 2.37 and 2 at 2.58 Å) [CuO₄ square]", "Cu3 and Cu4": "6 O (4 at 1.97 to 2.01 and 2 at 2.41 to 2.60 Å)", "Cu5": "5 O (4 at 1.94 and 1 at 2.51 Å) and 2 Cu at 2.58 and 2.62 Å", "N": "3 O (2 at 1.25 and 1 at 1.26 Å)", "O1": "1 N at 1.26 Å and 5 Cu (2 at 2.51, 1 at 2.53 and 2 at 2.58 Å)", "O2": "1 N at 1.25 Å and 3 Cu (1 at 2.41 and 2 at 2.60 Å)", "O3 and O4": "4 Cu at 1.87 to 2.01 Å"}, "lowest_mixture_of_other_formulas": [{"formula": "CuO", "space_group": "C2/c", "share_of_atoms": 0.6, "formation_energy_eV_per_atom": -0.771, "structure_is_from": "the Materials Project"}, {"formula": "Cu(NO3)2", "space_group": "Pmn2_1", "share_of_atoms": 0.225, "formation_energy_eV_per_atom": -0.371, "structure_is_from": "the Materials Project"}, {"formula": "Cu3O4", "space_group": "P2_1/c", "share_of_atoms": 0.175, "formation_energy_eV_per_atom": -0.668, "structure_is_by_analogy": true}], "energy_above_that_mixture_meV_per_atom": 50}, "notes_on_the_results": {"notes": ["Through its 4 to 6 O, each Cu shares faces with 0 to 4 Cu, edges with 0 to 5 Cu, and corners with 4 to 12 Cu (Cu–O–Cu 111 to 128°) and 0 to 2 N. Through its 3 O, N shares corners with 11 Cu.", "The magnetic order is undecided, since the lowest states are too close to rank with confidence.", "It has no gap, as the valence and conduction bands overlap, by at least 0.26 eV."]}, "run_times": {"relaxation_and_ground_state": ["The learned potential PET-MAD, first guess at the structure, which DFT may not use (20 atoms): 13 s on 4 vCPUs (Intel Xeon).", "r²SCAN single point (20 atoms, 4×4×4 k-mesh, spin-polarised): 6.2 min on 4 vCPUs (AMD EPYC).", "r²SCAN relaxation, 7 runs (spin-polarised): from 39 s (20 atoms, 6×6×6 k-mesh, 6 steps) to 89 s (40 atoms, 216 k-points, 2 steps) on 16 vCPUs (AMD EPYC), summing to 7.5 min.", "r²SCAN single point (20 atoms, 5×5×5 k-mesh, light settings): 24 s on 4 vCPUs (AMD EPYC).", "r²SCAN single point, 64 runs (spin-polarised): from 10 s (20 atoms, 5×5×5 k-mesh, light settings) to 68 s (20 atoms, 432 k-points) on 16 vCPUs, summing to 26 min.", "r²SCAN single point with band energies, 3 runs (20 atoms, 432 k-points, spin-polarised): from 75 s (bands at 16 k-points) to 87 s (bands at 14 k-points) on 16 vCPUs (AMD EPYC), summing to 4.1 min.", "Together these used 10 vCPU-hours."]}}